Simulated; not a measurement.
{"formula": "AgCuS2", "space_group": "Pmmm", "property": "plasma frequency and Fermi velocity", "method": {"name": "r²SCAN", "program": "The DFT code and BoltzTraP2 26.3.1", "known_error": "In our tests on 28 metals, its plasma frequencies missed the measured ones by 13% in the median and were mostly too high, most of all in the magnets Fe and FeSn, at 1.7 and 2.6 times the measured."}, "notes": ["BoltzTraP2 interpolated the bands from 413 irreducible k-points. The sums over the Fermi surface are at 300 K, without spin–orbit coupling. The plasma frequency is Drude's, unscreened. All electrons are taken to have one mean free path λ, which isn't calculated. Correlations that make electrons heavier are left out."], "values": {"plasma_frequency_eV": 4.38, "rms_fermi_velocity_1e5_m_per_s": 6.0, "resistivity_times_mean_free_path_1e-16_ohm_m2": 15.7, "lowest_plasma_frequency_eV": 3.12, "highest_plasma_frequency_eV": 5.87, "resistivity_times_mean_free_path_along_best_axis_1e-16_ohm_m2": 9.07, "resistivity_times_mean_free_path_along_worst_axis_1e-16_ohm_m2": 28.1}, "structure": {"cell": {"a": 3.386, "b": 3.807, "c": 6.262}, "sites": [["Ag", "1a", 0, 0, 0], ["Cu", "1h", 0.5, 0.5, 0.5], ["S", "2r", 0, 0.5, 0.264]], "relaxed_in": "r²SCAN", "starting_structure": "a calculated one from the Alexandria database"}, "ground_state": {"method": "r²SCAN", "program": "dft", "energy_above_hull_meV_per_atom": 66, "magnetic_order": "none"}, "notes_on_the_results": {"notes": ["The plasma frequency is 5.87 eV along c, 3.66 along a and 3.12 along b, with a root mean square of 4.38. On their own k-mesh, these sums have 0.41 states per eV and atom at the Fermi level.", "The resistivity times λ is 9.07 × 10⁻¹⁶ Ω m² along c, 21.9 along a and 28.1 along b, with a harmonic mean of 15.7."]}, "run_times": {"this_property": ["r²SCAN single point with band energies, 3 runs (4 atoms, 540 k-points): from 10 s (bands at 320 k-points) to 13 s (bands at 413 k-points) on 4 vCPUs (AMD EPYC), summing to 34 s.", "BoltzTraP2, band interpolation and Boltzmann transport, 2 runs (4 atoms, 2 bands): 4 s (165 irreducible k-points) and 4 s (413 irreducible k-points) on 4 vCPUs (AMD EPYC).", "Together these used 2.8 vCPU-minutes."]}}